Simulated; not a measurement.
{"formula": "Ba3In4Bi4", "space_group": "Immm", "property": "orbital make-up of the electronic states", "method": {"name": "r²SCAN+rVV10, with Löwdin's projections of the states", "program": "our DFT code", "known_error": "In our tests on 61 crystals, our DFT code and VASP agreed within 0.05 eV on a centre and 1 point on a share nine times in ten, but another choice of orbitals often changes a share by 10 to 60% of itself, and typically moves a centre by 0.1 eV, or by 0.3 for an early metal's d and 0.7 for a metal's p."}, "notes": ["Our DFT code projects the states on free atoms' orbitals, made orthogonal by Löwdin's method, and our own script averages over energy, so counts and shares are approximate.", "A shell's centre is the mean energy of the middle 80% of its filled states, over all its element's atoms, and its marks are the means around their 10% and 90% points. Its count includes its share of the bonds, so a formally empty shell has one too.", "Energies are from the Fermi level, and states are counted down to −17 eV. A shell may have gaps between its marks, so its centre is a mean and needn't be a level. Weight in a distant band can pull a mark far out, and the centre too.", "Densities of states are of both spins, and are converged to about 5%, except beside narrow peaks and in dips. Those at the Fermi level are averaged over about 0.1 eV, so beside a steep edge they take in its tail.", "The rest of the states lies in shells that aren't named, such as most elements' outer s, or in no orbital, as between the atoms. Most metals' empty p shells aren't projected on, so their neighbours' counts and shares take in part of that weight.", "The empty d shell of Ba is projected on for the shares, and not for the counts.", "The d shell of Ba is wide enough to take in part of the neighbours' states, so its weight at the Fermi level can be too high.", "These states are calculated without spin–orbit coupling, which would split Ba 5p, Bi 6p and In 5p."], "values": {"filled_shells": {"Ba 5p": {"electrons_per_atom": 6.0, "centre_eV": -14.17, "lower_mark_eV": -14.5, "upper_mark_eV": -13.8}, "In 5s": {"electrons_per_atom": 1.5, "centre_eV": -4.89, "lower_mark_eV": -7.7, "upper_mark_eV": -1.0}, "In 5p": {"electrons_per_atom": 1.9, "centre_eV": null, "lower_mark_eV": null, "upper_mark_eV": -0.7}, "Bi 6s": {"electrons_per_atom": 1.8, "centre_eV": -10.72, "lower_mark_eV": -11.7, "upper_mark_eV": -6.8}, "Bi 6p": {"electrons_per_atom": 3.9, "centre_eV": -2.23, "lower_mark_eV": -5.5, "upper_mark_eV": -0.8}}, "states_at_the_fermi_level_per_eV_per_atom": 0.25, "mean_states_per_eV_per_atom_in_ranges_from_the_fermi_level": {"−1.5 to 0 eV": 0.51, "−0.3 to 0 eV": 0.22, "0 to 0.3 eV": 0.27, "0 to 1.5 eV": 0.46}, "shares_at_the_fermi_level_percent": {"In 5p": 33, "Bi 6p": 24, "In 5s": 18, "Ba 5d": 16, "Bi 6s": 5, "the rest": 4}, "states_at_the_fermi_level_per_eV_per_atom_of_its_element": {"Ba 5d": 0.14, "In 5s": 0.12, "In 5p": 0.23, "Bi 6s": 0.033, "Bi 6p": 0.16}}, "structure": {"cell": {"a": 4.775, "b": 9.809, "c": 16.473}, "sites": [["Ba", "2a", 0, 0, 0], ["Ba", "4j", 0.5, 0, 0.386], ["In", "8l", 0, 0.295, 0.3197], ["Bi", "4h", 0, 0.2216, 0.5], ["Bi", "4i", 0, 0, 0.219]], "relaxed_in": "r²SCAN+rVV10", "starting_structure": "a calculated one from the Alexandria database"}, "ground_state": {"method": "r²SCAN+rVV10", "program": "our DFT code", "energy_above_hull_meV_per_atom": 37, "magnetic_order": "none"}, "notes_on_the_results": {"notes": ["Part of In 5p lies far down, among the s bands, which pull its lower mark down to −10.7 eV, and can pull its centre too, which comes out at −3.35 eV, so neither is given as a value.", "Within 1.5 eV of the Fermi level the density of states, per eV and atom and averaged over about 0.1 eV, is highest (0.69) at −0.75 eV. Within 1.5 eV of the Fermi level it is lowest (0.23) at −0.15 eV."]}, "run_times": {"this_property": ["Our DFT code, r²SCAN+rVV10 single point with density of states, 2 runs (11 atoms, 8×8×8 k-mesh, 14×14×14 k-mesh for the density of states): 1.9 to 2.2 min each on 16 vCPUs (AMD EPYC).", "Of these, the runs added for the analysis of the shells (methods run: r²SCAN+rVV10) used 31 vCPU-minutes.", "Of these, the runs added for the analysis of the Fermi level (methods run: r²SCAN+rVV10) used 35 vCPU-minutes.", "A calculation may also rest on runs that weren't added for it."]}}